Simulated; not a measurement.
{"formula": "LaScSb2", "space_group": "R-3m", "property": "optical response and colour of a metal", "method": {"name": "r²SCAN+rVV10", "program": "dft", "known_error": "In our tests on 21 metals, its reflectance near 633 nm missed the measured one by 4 percentage points in the median, but by 19 to 28 in copper, TiN and AuAl₂, and in an earlier test by 38 in VN."}, "notes": ["The spectrum is that of independent particles, without local fields or spin–orbit coupling. The free electrons' damping isn't calculated, but taken as 0.1 eV. The transitions between bands are smeared by 0.1 eV, and their lifetimes, which would smooth peaks and dips, are left out.", "A reflectance is a flat surface's at normal incidence, and the colour is that of its mirror reflection in daylight. They and ε are means over polarisations. The film is free-standing and has that mean ε, and the sunlight is AM1.5G. The sphere is far smaller than the wavelength, and a value for a range is a mean over photon energy. The dip is the lowest clear local minimum from 390 to 750 nm, and its place is only rough.", "r²SCAN+rVV10 misplaces the f levels of La, so the transitions from or to them are unreliable.", "The lowest plasmon is taken as the first energy at which ε₁ rises through zero with an ε₂ under 2, or under 5 if that zero is sharp. The strongest peak of energy loss can lie far higher. Over 8 eV ε₁ often grazes zero, so the plasmon can be many eV wide, and another zero could have counted. Its energy hasn't been tested against measurement."], "values": {"unscreened_plasma_energy_of_free_electrons_eV": 2.02, "polarisation_of_plasmon_and_onset": "none, as they are those of the mean ε", "lowest_plasmon_eV": 14.32, "interband_onset_eV": null, "reflectance_percent": {"450 nm": 42, "550 nm": 41, "633 nm": 41, "650 nm": 41}, "permittivity_at_633_nm": {"ε1": 8.8, "ε2": 13}, "dip_in_reflectance": {"wavelength_nm": 510, "reflectance_percent": 40}, "interband_ε2": {"0.5 eV": 2.3, "0.75 eV": 6.8, "1 eV": 16, "1.25 eV": 15, "1.5 eV": 14, "2 eV": 13, "3 eV": 13, "5 eV": 8.9}, "colour_CIELAB": {"L*": 70, "a*": 2, "b*": -1, "C*": 2}, "sunlight_absorbed_by_an_opaque_piece_percent": 58, "daylight_through_a_10_nm_film_percent": 33, "width_of_hyperbolic_range_eV": 0.0, "absorption_of_a_small_sphere_in_water_um2_per_um3": {"400 to 700 nm": 12, "700 to 1350 nm": 4.8}, "mean_interband_ε2_from_800_to_2500_nm": 11}, "structure": {"cell": {"a": 4.396, "c": 21.336}, "sites": [["La", "3a", 0, 0, 0], ["Sc", "3b", 0, 0, 0.5], ["Sb", "6c", 0, 0, 0.2405]], "relaxed_in": "r²SCAN+rVV10", "starting_structure": "a calculated one from the Alexandria database"}, "ground_state": {"method": "r²SCAN+rVV10", "program": "dft", "energy_above_hull_meV_per_atom": 30, "magnetic_order": "none"}, "notes_on_the_results": {"notes": ["The free electrons' plasma energy is 2.02 eV (2.0 across c and 2.1 along c). The mean ε₁ first rises through zero at 0.45 eV, but with an ε₂ of 7.2 that is too damped to count as a plasmon. The lowest zero that is sharp, or has little loss, is the plasmon at 14.32 eV.", "Up to 8 eV, the mean ε₂ of the transitions between bands has local peaks of 16 at 1.1 eV and 14 at 2.8 eV. It is already over 1 at 0.3 eV, the lowest energy that is looked at, so no onset is given. A clear window, in which it stays under 1 just above the plasmon, is looked for only where the plasmon lies under 5 eV.", "At 633 nm, depending on the polarisation, it reflects 42% across c and 39% along c, a contrast of 3 points.", "The absorption of a small sphere of it in water has no strong, clear peak between 0.5 and 5 eV, but rises to 52 μm² per μm³ by 5 eV. The sphere's plasmon needs ε₁ near −3.5 and a small ε₂.", "From 4.19 eV to 4.99 eV, ε₁ is negative for one polarisation and positive for another. But to count as hyperbolic it has to be larger in size than ε₂ in both, and no such range is 0.05 eV wide. Within that stretch it comes nearest at 4.56 eV, where ε is −0.66 + 8.6i across c and 1.9 + 8.7i along c."]}, "run_times": {"this_property": ["r²SCAN+rVV10 single point with independent-particle optics (4 atoms, 500 k-points, 77 bands, k·p interpolation between the k-points): 39 s on 4 vCPUs (AMD EPYC)."]}}